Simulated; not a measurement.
{"formula": "Rb2CuCl3F", "space_group": "Amm2", "property": "refractive index and optical absorption", "method": {"name": "r²SCAN+rVV10 by independent particles, moved to HSE06's gap, without excitons, local fields, phonons or spin–orbit coupling", "program": "dft", "known_error": "We have no test on magnets, and in our tests on 54 other crystals with direct gaps over 1.2 eV, it missed the refractive index measured below the gap by 3% on average."}, "notes": ["The onsets share the error of HSE06's gap. In our tests on 44 magnetic insulators of 3d metals, HSE06 missed the measured gap, mostly an edge of absorption, by 0.7 eV on average, and was usually too wide.", "The remaining notes are on the crystal's structure and ground state.", "A non-collinear magnetic order, of which none was calculated, may be lower.", "Without a U, the gap in r²SCAN+rVV10 of a compound with moments on an open d shell can be several times too narrow.", "r²SCAN+rVV10 can choose the wrong magnetic order, or give one to a crystal that really has none."], "caution": "Some of these results are doubtful; see the notes after them.", "values": {"refractive_index_at_long_wavelengths": 1.61, "electronic_permittivity": 2.59, "refractive_index_at_589_nm": 1.64, "refractive_index_at_589_nm_by_polarisation": {"along a": 1.54, "along b": 1.71, "along c": 1.67}, "birefringence_at_long_wavelengths": 0.141, "birefringence_at_589_nm": 0.173, "abbe_number": 22, "onset_of_direct_absorption_at_1_per_μm_eV": 3.36, "onset_above_band_gap_eV": 0.1, "onset_of_direct_absorption_at_10_per_μm_eV": 3.36, "direct_absorption_at_589_nm_per_μm": 0, "efficiency_of_an_ideal_solar_cell_0.5_μm_thick_by_direct_absorption_percent": 0.6}, "structure": {"cell": {"a": 4.007, "b": 9.118, "c": 10.505}, "sites": [["Rb", "4d", 0, 0.2165, 0], ["Cu", "2b", 0.5, 0, 0.2536], ["Cl", "2b", 0.5, 0, 0.4664], ["Cl", "4e", 0.5, 0.2484, 0.2481], ["F", "2b", 0.5, 0, 0.0719]], "relaxed_in": "r²SCAN+rVV10", "starting_structure": "a calculated one, made by putting other elements into a structure from the Materials Project or the Crystallography Open Database and relaxing it with the learned potential PET-OMat"}, "ground_state": {"method": "r²SCAN+rVV10", "program": "dft", "energy_above_hull_meV_per_atom": 50, "magnetic_order": "antiferromagnetic"}, "notes_on_the_results": {"notes": ["Every transition is moved up by 1.81 eV, which makes the least direct gap 3.36 eV, as in HSE06. The band gap in HSE06 is 3.26 eV, and without phonons nothing is absorbed between the two.", "The transition across r²SCAN+rVV10's least direct gap is forbidden or nearly so: its Kane energy 2|p|²/m is under 0.01 eV. No transition at that point up to 3.0 eV higher has a mean Kane energy of 1 eV. But absorption is strong just above that gap, so the transition across the least direct gap doesn't describe the edge.", "The polarisations' onsets lie close together: their spread, from where one reaches 1 per μm to where all do, is 0.02 eV.", "Up to 10 eV, the mean ε₂, smoothed by 0.1 eV, has 5 peaks, of which the lowest in energy and the most prominent are 1.4 at 5.1 eV, 2.6 at 6.2 eV, 1.7 at 8.1 eV and 1.0 at 8.9 eV.", "The shift exceeds the gap that it corrects, so the strength of the absorption near the edge is uncertain. Where that absorption is strong, the index is uncertain too, even at long wavelengths. In a magnet one shift for all transitions is crude, and those within an ion's own shell, which colour many such crystals, are missing."]}, "run_times": {"this_property": ["HSE06 single point with band energies (14 atoms, 3×3×3 k-mesh, bands at 7 k-points, spin-polarised): 77 s on 16 vCPUs (Intel Xeon).", "r²SCAN+rVV10 single point with independent-particle optics (14 atoms, 96 k-points, 48-point k-mesh for the optics, 134 bands, k·p interpolation between the k-points, spin-polarised): 47 s on 16 vCPUs (Intel Xeon).", "r²SCAN+rVV10 single point with independent-particle optics (14 atoms, 96 k-points, 1 k-point for the optics, 26 empty bands, spin-polarised): 43 s on 16 vCPUs (Intel Xeon).", "Together these used 45 vCPU-minutes."]}}